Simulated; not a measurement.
{"material": "amorphous C₃₄Si₃₄H₃₂ at 2.197 g/cm³", "family": "covalent amorphous films", "design": {"base": "Si", "second": "H", "second_percent": 32, "third": "C", "third_percent": 34, "fourth": null, "fourth_percent": 0, "packing": 95}, "nominal_atomic_percent": {"C": 34.0, "H": 32.0, "Si": 34.0}, "method": "One cell of this glass, which learned potentials quenched from the melt and DFT then relaxed. One cell's values scatter about the glass's. Springs hindered gas molecules from forming while it was hot, and where there is Si they also hinder any O from bonding to C or H. The density is an input. So fast a quench leaves far more dangling bonds than a real film has, and the composition may really crystallise or unmix. VASP then calculated the cells in r²SCAN+rVV10 at one k-point, without spin. A cell counts as relaxed if no force is over 0.15 eV/Å. A learned potential proposes how the ions follow a strain or a field, and directions in which it slides are pinned. That can leave one cell's modulus a fifth too high. The moduli are Voigt's averages, an upper bound. Neighbours are counted within 0.4 Å of the sum of their covalent radii but not across four-membered rings, and their means are over the atoms other than hydrogen. The mean bond length averages each kind of bond's median, and leaves out bonds to hydrogen. The formation energy is from the elements' crystals and molecules, whose runs had their own cutoff and k-meshes, with no correction. The electrons' responses are plain r²SCAN's. The spectrum is of independent electrons on a finer mesh, with the empty bands raised by HSE06's shift. The index is at 633 nm, from ε∞ in a finite field, with that spectrum's dispersion. A defect's absorption can pull a cell's index below √ε∞.", "check_against_measurements": {"summary": "Against measurements on deposited films, at their measured densities, this method's mean error, and its root-mean-square error in a change, were: Young's modulus 15% high and 31% (9 cases, and 4 with no value); index 31% high and 76% (10 cases, and 7 with no value); dielectric constant κ 4% low and 23% (13 cases, and 1 with no value). Over amorphous materials of all sorts, they were 1% high and 2% for 50 bond lengths, and 1% high and 13% for 53 coordination numbers. The index did no better than predicting no change. No formation energy or thermal conductivity was compared.", "properties": {"Young's modulus": {"bar": "missed, with an error in a change of 31%, against a bar of 22% and 143% for predicting no change", "least_change_taken_as_resolved": "37%"}, "dielectric constant κ": {"bar": "missed, with an error in a change of 23%, against a bar of 15% and 40% for predicting no change", "least_change_taken_as_resolved": "27%"}, "mean bond length": {"bar": "missed, with an error in a change of 2.7% among films, against a bar of 2% and 22% for predicting no change", "least_change_taken_as_resolved": "4%"}, "mean coordination number": {"bar": "missed, with an error in a change of 13% (15% among films), against a bar of 10% and 69% for predicting no change", "least_change_taken_as_resolved": "17%"}}, "failed": {"refractive index": "an error in a change of 76%, against a bar of 3.5% and 18% for predicting no change"}}, "atoms_in_the_cell": {"C": 43, "H": 40, "Si": 43}, "density_g_per_cm3": 2.197, "youngs_modulus_gpa": 157.825, "mean_coordination": 3.953, "mean_bond_length_angstrom": 1.899, "formation_energy_ev_per_atom": 0.016, "pressure_gpa": -2.344, "static_dielectric_constant": 7.267, "refractive_index": 2.307, "bulk_modulus_gpa": 85.911, "shear_modulus_gpa": 66.101, "electronic_dielectric_constant": 5.03, "hse06_gap_between_levels_at_gamma_ev": 1.419, "failures": [], "structure_from_the_learned_potential": {"cubic_cell_side_angstrom": 11.007, "positions_angstrom": {"C": [[9.024, 1.677, 9.384], [9.574, 6.56, 2.778], [7.43, 3.75, 8.194], [0.184, 5.372, 8.991], [6.712, 0.694, 6.866], [9.781, 0.14, 7.342], [0.398, 6.09, 6.006], [4.837, 9.281, 8.16], [10.113, 10.263, 10.409], [8.1, 8.848, 1.185], [4.108, 6.45, 7.617], [8.548, 0.024, 3.597], [9.666, 4.985, 9.164], [10.536, 8.87, 5.145], [1.44, 10.408, 6.778], [7.861, 3.632, 0.237], [0.139, 7.635, 0.314], [10.879, 9.619, 2.248], [5.39, 8.029, 10.732], [0.049, 4.691, 0.798], [1.223, 0.926, 9.515], [10.636, 3.19, 7.164], [5.253, 5.058, 10.141], [2.992, 8.943, 1.055], [8.242, 2.377, 5.598], [2.503, 8.024, 5.631], [7.563, 0.539, 0.69], [5.69, 9.803, 2.26], [2.771, 6.241, 10.511], [5.053, 3.364, 6.387], [7.112, 6.946, 8.456], [1.325, 7.025, 2.999], [5.26, 2.3, 9.528], [10.235, 8.234, 8.191], [10.78, 1.117, 4.459], [8.62, 5.515, 6.19], [4.376, 10.349, 5.228], [3.652, 0.917, 7.503], [2.91, 4.003, 8.063], [1.314, 2.459, 9.894], [3.339, 9.055, 8.679], [7.537, 9.846, 9.19], [10.246, 1.637, 1.265]], "H": [[5.959, 7.718, 6.077], [4.695, 1.865, 3.905], [4.77, 7.901, 3.957], [8.751, 6.532, 5.824], [0.568, 4.499, 3.416], [7.381, 3.834, 1.201], [6.72, 9.1, 4.568], [4.567, 2.188, 10.369], [0.814, 1.439, 4.372], [9.519, 6.9, 3.81], [3.861, 0.707, 1.14], [8.64, 6.03, 2.586], [1.957, 10.226, 4.085], [8.864, 2.895, 3.09], [3.122, 1.152, 6.57], [3.55, 8.278, 1.738], [9.576, 8.339, 5.125], [6.291, 7.044, 2.228], [2.364, 2.671, 10.136], [7.303, 6.352, 0.128], [5.702, 1.311, 9.385], [1.744, 2.626, 1.591], [1.381, 0.383, 10.472], [8.012, 8.775, 6.775], [4.63, 4.181, 3.772], [6.262, 1.038, 4.193], [1.152, 0.418, 6.482], [10.22, 3.991, 4.641], [3.294, 7.473, 5.125], [8.924, 6.192, 0.488], [2.813, 2.923, 4.762], [3.191, 5.125, 5.369], [2.355, 6.65, 3.078], [7.787, 5.079, 5.632], [6.557, 0.733, 0.306], [1.298, 9.224, 9.524], [4.478, 5.896, 1.798], [8.455, 3.16, 4.879], [3.464, 3.921, 0.947], [4.341, 0.32, 4.737]], "Si": [[0.606, 2.886, 0.673], [9.711, 8.027, 1.578], [5.567, 7.58, 7.49], [10.435, 0.547, 9.095], [9.991, 1.693, 6.163], [4.387, 10.325, 0.981], [6.482, 3.667, 9.823], [10.946, 8.737, 9.85], [6.8, 2.714, 6.771], [2.394, 10.82, 8.324], [4.295, 3.052, 4.678], [0.869, 5.982, 10.659], [3.7, 5.401, 9.089], [7.46, 0.819, 5.008], [8.289, 8.392, 8.189], [0.432, 6.729, 7.701], [10.306, 4.681, 5.935], [10.682, 10.888, 0.981], [2.623, 7.657, 7.482], [2.574, 9.807, 5.379], [8.126, 5.457, 7.965], [8.058, 0.323, 8.13], [1.063, 3.728, 8.419], [4.02, 5.238, 0.557], [5.044, 10.778, 6.953], [9.3, 4.874, 10.983], [10.302, 10.288, 3.947], [7.482, 10.443, 2.184], [5.341, 9.265, 4.031], [5.693, 9.616, 9.768], [6.342, 8.231, 1.351], [4.17, 2.589, 7.969], [3.481, 8.063, 10.459], [0.884, 7.43, 4.888], [8.32, 10.061, 10.803], [0.153, 5.579, 2.511], [9.239, 3.266, 8.482], [9.6, 1.618, 3.081], [8.638, 1.926, 0.181], [3.856, 4.864, 6.66], [6.302, 6.584, 10.093], [10.717, 9.6, 6.864], [1.258, 8.419, 1.694]]}}, "structure_relaxed_by_dft": {"cubic_cell_side_angstrom": 11.007, "positions_angstrom": {"C": [[9.018, 1.678, 9.377], [9.594, 6.571, 2.806], [7.431, 3.76, 8.202], [0.191, 5.379, 8.998], [6.721, 0.697, 6.842], [9.786, 0.132, 7.35], [0.463, 6.042, 6.01], [4.851, 9.28, 8.132], [10.118, 10.262, 10.411], [8.091, 8.841, 1.188], [4.104, 6.457, 7.628], [8.531, 0.027, 3.607], [9.664, 4.997, 9.174], [10.536, 8.851, 5.145], [1.438, 10.407, 6.784], [7.868, 3.641, 0.255], [0.149, 7.632, 0.314], [10.854, 9.62, 2.251], [5.394, 8.024, 10.72], [0.057, 4.693, 0.813], [1.245, 0.925, 9.541], [10.629, 3.201, 7.171], [5.262, 5.048, 10.14], [2.998, 8.948, 1.054], [8.264, 2.39, 5.617], [2.501, 8.032, 5.648], [7.566, 0.541, 0.69], [5.666, 9.81, 2.229], [2.783, 6.228, 10.52], [5.054, 3.362, 6.385], [7.101, 6.946, 8.44], [1.349, 7.041, 3.005], [5.275, 2.285, 9.52], [10.223, 8.222, 8.191], [10.773, 1.117, 4.473], [8.623, 5.525, 6.174], [4.397, 10.332, 5.21], [3.659, 0.912, 7.498], [2.918, 3.999, 8.05], [1.317, 2.466, 9.898], [3.349, 9.049, 8.674], [7.531, 9.851, 9.19], [10.253, 1.641, 1.263]], "H": [[5.943, 7.686, 6.042], [4.585, 1.797, 3.965], [4.662, 7.903, 3.881], [8.759, 6.553, 5.823], [0.598, 4.499, 3.43], [7.39, 3.827, 1.229], [6.7, 8.968, 4.484], [4.566, 2.173, 10.355], [0.812, 1.435, 4.393], [9.57, 6.926, 3.837], [3.821, 0.716, 1.137], [8.645, 6.053, 2.635], [1.964, 10.236, 4.08], [8.821, 2.888, 3.08], [3.114, 1.144, 6.57], [3.553, 8.285, 1.748], [9.562, 8.337, 5.13], [6.274, 7.039, 2.232], [2.368, 2.712, 10.134], [7.322, 6.349, 0.11], [5.714, 1.293, 9.361], [1.757, 2.621, 1.604], [1.38, 0.372, 10.504], [7.988, 8.797, 6.764], [4.646, 4.13, 3.767], [6.253, 1.129, 4.178], [1.13, 0.419, 6.501], [10.252, 3.973, 4.633], [3.289, 7.469, 5.143], [8.928, 6.205, 0.538], [2.763, 2.987, 4.811], [3.239, 5.178, 5.337], [2.388, 6.683, 3.091], [7.772, 5.105, 5.619], [6.562, 0.734, 0.293], [1.294, 9.217, 9.522], [4.491, 5.899, 1.81], [8.519, 3.172, 4.909], [3.467, 3.918, 0.955], [4.365, 0.309, 4.722]], "Si": [[0.614, 2.894, 0.684], [9.712, 8.021, 1.576], [5.566, 7.578, 7.469], [10.441, 0.547, 9.099], [9.994, 1.695, 6.19], [4.367, 10.344, 0.943], [6.494, 3.659, 9.839], [10.941, 8.728, 9.849], [6.806, 2.737, 6.768], [2.411, 10.804, 8.332], [4.252, 3.034, 4.691], [0.875, 5.979, 10.666], [3.71, 5.394, 9.09], [7.451, 0.856, 4.993], [8.28, 8.396, 8.18], [0.428, 6.718, 7.693], [10.309, 4.689, 5.923], [10.672, 10.889, 0.98], [2.611, 7.661, 7.493], [2.586, 9.814, 5.38], [8.129, 5.469, 7.953], [8.065, 0.334, 8.132], [1.06, 3.739, 8.415], [4.036, 5.235, 0.565], [5.047, 10.774, 6.931], [9.307, 4.892, 11.002], [10.293, 10.281, 3.96], [7.454, 10.448, 2.188], [5.313, 9.236, 3.984], [5.697, 9.604, 9.742], [6.33, 8.227, 1.346], [4.181, 2.586, 7.962], [3.485, 8.05, 10.462], [0.892, 7.411, 4.9], [8.316, 10.054, 10.803], [0.177, 5.585, 2.526], [9.233, 3.275, 8.488], [9.595, 1.623, 3.087], [8.637, 1.93, 0.179], [3.852, 4.882, 6.65], [6.307, 6.58, 10.084], [10.719, 9.587, 6.861], [1.263, 8.433, 1.695]]}}, "run_times": ["melt and quenches on learned NEPs in LAMMPS, and an anneal on PET-MAD-S 1.6, 6 runs (126 to 132 atoms): 7,322 to 9,594 s each on 4 vCPUs (AMD EPYC).", "r²SCAN+rVV10 relaxation in VASP, 6 runs (126 to 132 atoms): 250 to 806 s each on 16 vCPUs (AMD EPYC, Intel Xeon).", "r²SCAN response to a field in VASP, with no result: 79 s on 16 vCPUs (Intel Xeon).", "r²SCAN+rVV10 elastic constants in VASP, 6 runs (126 to 132 atoms): 609 to 1,499 s each on 16 vCPUs (AMD EPYC, Intel Xeon).", "HSE06 levels in VASP, 4 runs (126 to 132 atoms): 65 to 230 s each on 16 vCPUs (AMD EPYC).", "r²SCAN optical spectrum in VASP, 4 runs (126 to 132 atoms): 372 to 681 s each on 16 vCPUs (AMD EPYC, Intel Xeon).", "r²SCAN response to a field in VASP, 3 runs (126 to 132 atoms): 1,120 to 1,409 s each on 16 vCPUs (AMD EPYC).", "r²SCAN+rVV10 force constants in VASP, 3 runs (126 to 132 atoms): 779 to 1,076 s each on 16 vCPUs (AMD EPYC)."]}